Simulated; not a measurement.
{"formula": "MoO3", "space_group": "Pnma", "property": "an insulator's optical gap, which is its quasiparticle gap less the exciton's binding", "method": {"name": "G₀W₀ with the Bethe–Salpeter equation, starting from the crystal as relaxed in r²SCAN+rVV10", "program": "dft", "as_run": ["Optical gap by G₀W₀ and the Bethe–Salpeter equation, in the DFT code, from r²SCAN's states on its structure from r²SCAN+rVV10. Spin–orbit coupling, phonons and the ions' screening are left out."], "by_quantity": ["optical gap: G₀W₀ and the Bethe–Salpeter equation, for the lowest exciton, which may be dark or indirect; estimated for the indirect exciton, with the direct one at 3.65 eV"], "in_general": "The lowest singlet exciton's binding energy is taken off G₀W₀'s gap from r²SCAN, which copper can make 1 eV too low. Spin–orbit coupling, phonons and the ions' screening are left out. The result missed 45 measured optical gaps above 3 eV by 0.4 eV on average, against HSE06's 0.8. It was 0.3 eV too high in d⁰ and f⁰ oxides under 5 eV, probably partly because our basis is incomplete, and averaged 0.3 too low above 5 eV. The DFT code calculates the quasiparticle levels and solves the equation. Our own scripts extrapolate both in k-points and basis, subtract the binding from the gap, and use the Wannier–Mott formula for an exciton that is too wide.", "caveats": ["No parameter was fitted to measurement, but r²SCAN is G₀W₀'s usual start here because it came nearest to measured gaps in tests, which may have included this crystal."]}, "notes": ["Optical gap by G₀W₀ and the Bethe–Salpeter equation, in the DFT code, from r²SCAN's states on its structure from r²SCAN+rVV10. Spin–orbit coupling, phonons and the ions' screening are left out."], "structure": {"cell": {"a": 13.766, "b": 3.677, "c": 3.907}, "sites": [["Mo", "4c", 0.105, 0.25, 0.0779], ["O", "4c", 0.0889, 0.25, 0.5205], ["O", "4c", 0.2256, 0.25, 0.0345], ["O", "4c", 0.4338, 0.25, 0.4999]], "relaxed_in": "r²SCAN+rVV10", "starting_structure": "a measured one from the Crystallography Open Database"}, "values": {"optical_gap_by_G₀W₀_and_the_Bethe–Salpeter_equation_in_eV": "2.68 (estimated for the indirect exciton, with the direct one at 3.65 eV)", "energy_of_the_lowest_direct_exciton_by_G₀W₀_and_the_Bethe–Salpeter_equation_in_eV": 3.65, "excess_of_the_least_direct_gap_over_the_band_gap_by_G₀W₀_before_the_exciton_in_eV": 0.98, "binding_energy_of_the_exciton_that_the_optical_gap_counts_in_eV": 0.96, "band_gap_by_G₀W₀_before_the_exciton_in_eV": 3.64, "is_found_to_have_a_dark_or_weak_lowest_exciton_with_no_bright_line_within_0.4_eV_(counted_as_no_if_its_brightness_isn't_calculated)": false}, "notes_on_the_results": {"notes": ["Band gap by G₀W₀: 3.64 eV, indirect, from the zone-boundary point k = (0, 0.5, 0.5) to Γ. The least direct gap is 4.61 eV, at Γ. Here k is in the reciprocal axes of the conventional cell.", "On r²SCAN's bands, all moved by one shift, the equation binds the lowest singlet exciton by 1.01 eV below the least direct gap, with an electronic permittivity of 4.74 in the random-phase approximation, after numerical corrections to the 0.90 and 0.88 eV that meshes of 72 and 192 k-points give. On G₀W₀'s own levels, by a run on a coarse mesh, that becomes 0.96 eV.", "The lowest singlet is dark, with an oscillator strength under 0.0001 per nm³. It sets the optical gap all the same, since it can still absorb a little, by itself or with a phonon. The first bright line lies about 1.3 meV above it.", "Optical gap: 2.68 eV, with a numerical error of about 0.11 eV. That is an estimate of the indirect exciton's energy. Only the direct exciton is calculated, which lies at 3.65 eV, and the indirect one is taken to be bound as strongly. A compact exciton gains less from an indirect gap, so the real edge may lie somewhat higher. Light makes an indirect exciton only with a phonon, so absorption begins weakly."], "on_the_method": {"caveats": ["Optical gap: 2.68 eV, with a numerical error of about 0.11 eV. That is an estimate of the indirect exciton's energy."], "uncertainty_of_the_calculation": {"optical gap": "0.11 eV"}}}, "run_times": {"this_calculation": ["G₀W₀@r²SCAN quasiparticle energies with their ground state, 4 runs (16 atoms): from 34 s (4 k-points, 513 bands, 100 eV screening cutoff) to 6.0 min (4 k-points, 1,016 bands, 165 eV screening cutoff) on 4 vCPUs (AMD EPYC), summing to 9.6 min.", "G₀W₀@r²SCAN quasiparticle energies with their ground state, 2 runs (16 atoms): 4.2 min (30 k-points, 513 bands, 100 eV screening cutoff) and 4.6 min (4 k-points, 1,947 bands, 260 eV screening cutoff) on 16 vCPUs (AMD EPYC).", "r²SCAN+rVV10 single point with band energies (16 atoms, 50 k-points, bands at 12 k-points): 12 s on 4 vCPUs (AMD EPYC).", "r²SCAN single point, 2 runs (16 atoms): 5 s (50 k-points) and 10 s (196 k-points) on 4 vCPUs (AMD EPYC).", "r²SCAN single point with band energies, 2 runs (16 atoms): 5 s (196 k-points, bands at 53 k-points) and 10 s (50 k-points, bands at 67 k-points) on 16 vCPUs.", "r²SCAN single point with band energies, 2 runs (16 atoms): 6 s (50 k-points, bands at 8 k-points) and 14 s (196 k-points, bands at 24 k-points) on 4 vCPUs (AMD EPYC).", "r²SCAN DFPT permittivity and Born charges with their ground state (16 atoms, 80 k-points, 320-point k-mesh for the field's response in a reduced basis): 2.8 min on 16 vCPUs (AMD EPYC).", "BSE@r²SCAN singlet and triplet excitons with their ground state and RPA screening, 4 runs (16 atoms, 16 valence and 7 conduction bands, 159 empty bands in the screening, 50 eV screening cutoff): from 54 s (50 k-points) to 6.9 min (192 k-points) on 16 vCPUs, summing to 14 min.", "BSE@r²SCAN singlet and triplet excitons with their ground state and RPA screening (16 atoms, 50 k-points, 32 valence and 28 conduction bands, 518 empty bands in the screening, 110 eV screening cutoff): 3.8 min on 32 vCPUs (AMD EPYC).", "BSE@G₀W₀@r²SCAN singlet exciton with its quasiparticle energies and ground state (16 atoms, 72 k-points, 16 valence and 7 conduction bands, 449 empty bands in the screening, 100 eV screening cutoff): 15 min on 16 vCPUs (AMD EPYC).", "Together these used 14 vCPU-hours."]}}